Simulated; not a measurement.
{"property": "core-level binding energies and their shifts (XPS)", "surface": "bare TiN(100)", "species": "SiH3(NSi2H6) (trisilylamine), after a reaction on the surface. Its N is bonded to 1 Ti of the surface; 2 of its Si are each bonded to 1 N of the surface; 4 of its H are each bonded to 1 Ti of the surface. It has rearranged. Within the adsorbate 1 Si–H bond opened and 1 Si–H bond formed.", "structure_from": "r²SCAN+rVV10 in our DFT code relaxed it, after a search with a learned potential. That search was for the whole adsorbate and met this product on the way, so other products may lie lower, and the barrier to it wasn't calculated. In that functional it lies at -2.49 eV from the clean slab and the free adsorbate.", "series": ["Core levels of the products of the adsorption of the monoaminosilanes on bare TiN(100), changing the amino group", "Core levels of the products of the adsorption of SiH3(NSi2H6) on the metals, nitrides and oxides that meet in selective deposition, changing the surface"], "slab": "The slab was cut from the bulk crystal, with 4 atomic layers. The lowest 2 are held at the bulk's places. Here its cell has 52 Ti, 53 N, 3 Si and 9 H in all, on 1.16 nm², which makes 0.86 of the added species per nm².", "definition": "A binding energy is the energy that takes one electron out of that atom's core shell, with the other electrons relaxed and the nuclei held, as in the main line of an X-ray photoelectron spectrum (XPS). It counts from the Fermi level. For a shift from a gas, the clean face's work function is added. A shift is this line less the other, so that a positive one is a higher binding energy. Its initial-state part is the change in the depth of the shell's Kohn–Sham level without a hole, and its final-state part is the rest, which is negative where the hole is better screened. Satellites, multiplets and vibrations are left out.", "method": "Plane-wave PAW DFT in VASP 6.6.1, in r²SCAN, RPBE and PBEsol, all on that one structure, with a cutoff of 450 eV, real-space projectors, Gaussian smearing of 0.15 eV, a Γ-centred 3×3 mesh, and the Coulomb kernel cut off across the vacuum. The PAW files are Ti_sv, N_GW, Si_GW and H. Each energy is the difference of two self-consistent total energies, with and without the hole (ΔSCF). The hole is spherical and has no spin, and the rest of the core is frozen. The runs have no spin. The electron goes to the Fermi level. Our own classical correction, for a charge and its mirror image with the calculated dipole, takes out the repulsion of the hole's periodic images. Charges are Bader's, from critic2, and count the hole's own. They're only a rough guide to a shift, since a hole makes its atom's basin swell, and the border between two atoms of one element moves easily. So a species' gain of Bader electrons overstates what the hole draws from the slab, most of all where its atom is bonded to the surface. A bond here is a distance within about 0.4 Å of the sum of two covalent radii. For H that is 0.3 Å, so a line's fragment may be named without an H that bridges to the surface.", "scale": "The calculation gives only differences, so each functional is made to match one measured line of each element, which no shift depends on: Si 2p3/2 at 107.1 eV in SiH4 gas (our estimate from the 107.3 eV that Ozaki et al., 2016 give for Si 2p, which we take for the doublet's centre); N 1s at 405.52 eV in NH3 gas (as given by Jana and Herbert, 2023); Ti 2p3/2 at 453.8 eV from the Fermi level in titanium (as given by the X-Ray Data Booklet).", "known_errors": "Our lab check was on faces of metals, clean and with atoms or small molecules. r²SCAN missed 19 measured shifts of the substrate's own top atoms by 0.07 eV on average, or 20% of their mean size (RPBE by 0.06 eV and PBEsol by 0.06 eV), and by 0.1 at most, and had the right sign in 15 of the 15 of 0.2 eV or more. It missed 34 binding energies by 0.20 eV on average, or 0.05% (RPBE by 0.26 eV and PBEsol by 0.27 eV), and by 0.7 at most. In a change of those from one species or surface to another it missed by 0.29 eV, or 23% of the changes' mean size. That met our own marks. It had no case like this one, with such a species on this sort of substrate, so these values' errors may be larger. The scale of Ti is set in a metallic crystal, and carries over to other materials less well. On such scales r²SCAN's binding energies of gases were off from measurements by -0.1 to +0.1 eV for Sn, -1.2 to -0.3 eV for Ti, -1.1 to -0.3 eV for Cr, +0.3 to +0.4 eV for Fe and +0.2 to +0.9 eV for Co (at most 0.3%), and no other element was tested. A distance between such a line and another element's has that error too, and shifts between like compounds should be surer. On the molecules by which we chose the PAW files, r²SCAN's shifts differed on average from those of all-electron PySCF, whose whole core relaxes, by 0.18 eV for Si (7%; 6 molecules; 0.11 eV in the final-state part alone), 0.04 eV for N (1%; 8 molecules; 0.02 eV in the final-state part alone) and 0.09 eV for Ti (3%; 3 molecules; 0.10 eV in the final-state part alone). In tests on Al, Cu or Ru, a line moved by 0.02 eV on average and 0.07 at most with the holes twice as far apart, at the same coverage (6 holes, in PBEsol); by 0.01 eV on average and 0.02 at most with a finer k-mesh (6 holes, in PBEsol); by 0.04 eV on average and 0.14 at most with a cutoff of 600 eV and exact projectors (6 holes, in r²SCAN). At the top of a tall species the holes' distance moved one by 0.11 eV. No thicker slab of a metal was tested. No shift of a surface species from a free molecule was checked against measurements, and such a one also has the error of the face's vacuum level. The lines are for this coverage, and include the field of the species in the other cells. In three PBEsol tests outside metals, a quarter of the coverage moved a line by 0.14 to 0.37 eV, or 14 to 27% of the species' change to the vacuum level. A line also depends on its structure: bonds 0.02 Å shorter moved one molecule's Hf 4f by 0.22 eV.", "substrate": {"about": "Its own lines are of a hole in a supercell of 128 atoms of the bulk crystal, at the slab's calculated lattice. The scales' crystals have lattices of their own, so even a pure metal's line can differ a little from the one that sets its scale.", "binding_energy_eV": {"Ti 2p3/2": {"r²SCAN": 454.73, "RPBE": 454.75, "PBEsol": 454.76}, "N 1s": {"r²SCAN": 397.22, "RPBE": 397.22, "PBEsol": 397.43}}, "clean_face's_work_function_eV": {"r²SCAN": 2.71, "RPBE": 2.63, "PBEsol": 2.91}, "work_function_with_the_species_in_r²SCAN_eV": 3.43}, "lines": [{"line": "Si 2p3/2", "atom": "Si1", "which_is": "Si in H9NSi3, bonded to 2 H and N, and to N of the surface", "atoms_like_it_with_itself": 1, "bond_lengths_ang": {"H": [1.48, 1.54], "N": [1.73], "surface N": [1.73]}, "height_over_the_clean_face's_outermost_heavy_atom_ang": 1.8, "binding_energy_eV": {"r²SCAN": 101.9, "RPBE": 101.76, "PBEsol": 101.69}, "shifts": [{"from": "free SiH3(NSi2H6)'s Si bonded to 3 H and N", "eV": {"r²SCAN": -2.55, "RPBE": -2.7, "PBEsol": -2.51}, "initial-state_part_in_r²SCAN_eV": -0.04, "final-state_part_in_r²SCAN_eV": -2.51}], "in_r²SCAN": {"bader_charge_without_and_with_the_hole_e": [2.83, 2.23], "species'_gain_of_bader_electrons_with_the_hole": 0.77, "correction_for_the_hole's_images_already_included_eV": -0.01}}, {"line": "N 1s", "atom": "N2", "which_is": "N in H9NSi3, bonded to 3 Si, and to Ti of the surface", "atoms_like_it_with_itself": 1, "bond_lengths_ang": {"Si": [1.73, 1.73, 1.96], "surface Ti": [2.21]}, "height_over_the_clean_face's_outermost_heavy_atom_ang": 2.0, "binding_energy_eV": {"r²SCAN": 398.2, "RPBE": 398.12, "PBEsol": 398.24}, "shifts": [{"from": "the substrate's own line", "eV": {"r²SCAN": 0.98, "RPBE": 0.9, "PBEsol": 0.81}, "initial-state_part_in_r²SCAN_eV": -0.13, "final-state_part_in_r²SCAN_eV": 1.11}, {"from": "free SiH3(NSi2H6)'s N bonded to 3 Si", "eV": {"r²SCAN": -2.96, "RPBE": -3.05, "PBEsol": -2.86}, "initial-state_part_in_r²SCAN_eV": -0.62, "final-state_part_in_r²SCAN_eV": -2.34}], "in_r²SCAN": {"bader_charge_without_and_with_the_hole_e": [-2.24, -1.73], "species'_gain_of_bader_electrons_with_the_hole": 0.5, "correction_for_the_hole's_images_already_included_eV": -0.03}}, {"line": "Si 2p3/2", "atom": "Si3", "which_is": "Si in H9NSi3, bonded to 4 H and N, and to N of the surface", "atoms_like_it_with_itself": 1, "bond_lengths_ang": {"H": [1.51, 1.62, 1.63, 1.66], "N": [1.96], "surface N": [1.89]}, "height_over_the_clean_face's_outermost_heavy_atom_ang": 1.9, "binding_energy_eV": {"r²SCAN": 101.5, "RPBE": 101.37, "PBEsol": 101.3}, "shifts": [{"from": "free SiH3(NSi2H6)'s Si bonded to 3 H and N", "eV": {"r²SCAN": -2.95, "RPBE": -3.09, "PBEsol": -2.9}, "initial-state_part_in_r²SCAN_eV": -0.28, "final-state_part_in_r²SCAN_eV": -2.67}], "in_r²SCAN": {"bader_charge_without_and_with_the_hole_e": [2.81, 1.97], "species'_gain_of_bader_electrons_with_the_hole": 0.71, "correction_for_the_hole's_images_already_included_eV": -0.02}}, {"line": "Si 2p3/2", "atom": "Si4", "which_is": "Si in H9NSi3, bonded to 3 H and N", "atoms_like_it_with_itself": 1, "bond_lengths_ang": {"H": [1.48, 1.49, 1.51], "N": [1.73]}, "height_over_the_clean_face's_outermost_heavy_atom_ang": 3.0, "binding_energy_eV": {"r²SCAN": 101.92, "RPBE": 101.8, "PBEsol": 101.69}, "shifts": [{"from": "free SiH3(NSi2H6)'s Si bonded to 3 H and N", "eV": {"r²SCAN": -2.53, "RPBE": -2.66, "PBEsol": -2.51}, "initial-state_part_in_r²SCAN_eV": -0.51, "final-state_part_in_r²SCAN_eV": -2.02}], "in_r²SCAN": {"bader_charge_without_and_with_the_hole_e": [2.72, 1.96], "species'_gain_of_bader_electrons_with_the_hole": 0.57, "correction_for_the_hole's_images_already_included_eV": -0.06}}, {"line": "Ti 2p3/2", "atom": "Ti5", "which_is": "surface Ti bonded to 5 N, and to N of the species", "atoms_like_it_with_itself": 1, "bond_lengths_ang": {"N": [2.0, 2.03, 2.05, 2.19, 2.3], "species N": [2.21]}, "height_over_the_clean_face's_outermost_heavy_atom_ang": -0.2, "binding_energy_eV": {"r²SCAN": 454.61, "RPBE": 454.63, "PBEsol": 454.62}, "shifts": [{"from": "the substrate's own line", "eV": {"r²SCAN": -0.11, "RPBE": -0.13, "PBEsol": -0.14}, "initial-state_part_in_r²SCAN_eV": -0.09, "final-state_part_in_r²SCAN_eV": -0.02}], "in_r²SCAN": {"bader_charge_without_and_with_the_hole_e": [1.82, 1.44], "correction_for_the_hole's_images_already_included_eV": 0.0}}, {"line": "N 1s", "atom": "N6", "which_is": "surface N bonded to 5 Ti, and to Si of the species", "atoms_like_it_with_itself": 2, "bond_lengths_ang": {"Ti": [2.11, 2.18, 2.18, 2.19, 2.22], "species Si": [1.89]}, "height_over_the_clean_face's_outermost_heavy_atom_ang": 0.0, "binding_energy_eV": {"r²SCAN": 397.11, "RPBE": 397.1, "PBEsol": 397.31}, "shifts": [{"from": "the substrate's own line", "eV": {"r²SCAN": -0.11, "RPBE": -0.12, "PBEsol": -0.12}, "initial-state_part_in_r²SCAN_eV": -0.24, "final-state_part_in_r²SCAN_eV": 0.13}], "in_r²SCAN": {"bader_charge_without_and_with_the_hole_e": [-1.92, -1.57], "range_of_the_like_atoms'_initial-state_shifts_from_this_one_eV": [0.0, 0.29], "correction_for_the_hole's_images_already_included_eV": 0.0}}, {"line": "Ti 2p3/2", "atom": "Ti7", "which_is": "surface Ti bonded to H and 5 N", "atoms_like_it_with_itself": 4, "bond_lengths_ang": {"H": [1.95], "N": [2.01, 2.06, 2.06, 2.18, 2.24]}, "height_over_the_clean_face's_outermost_heavy_atom_ang": -0.1, "binding_energy_eV": {"r²SCAN": 454.71, "RPBE": 454.72, "PBEsol": 454.71}, "shifts": [{"from": "the substrate's own line", "eV": {"r²SCAN": -0.01, "RPBE": -0.03, "PBEsol": -0.05}, "initial-state_part_in_r²SCAN_eV": 0.05, "final-state_part_in_r²SCAN_eV": -0.06}], "in_r²SCAN": {"bader_charge_without_and_with_the_hole_e": [1.81, 1.43], "range_of_the_like_atoms'_initial-state_shifts_from_this_one_eV": [-0.04, 0.13], "correction_for_the_hole's_images_already_included_eV": 0.0}}], "agreement_of_the_functionals": {"shifts_whose_sign_they_agree_on": 7, "shifts_whose_sign_they_disagree_on": 0, "other_shifts_within_0.1_eV_of_zero_in_one_or_more": 1, "their_mean_span": "0.12 eV, or 8% of the shifts' mean size"}, "clean_face's_top_atoms'_binding_energies_in_r²SCAN_eV": ["N bonded to 5 Ti, 0.0 Å deep: 396.83", "Ti bonded to 5 N, 0.2 Å deep: 454.80", "N bonded to 6 Ti, 2.2 Å deep: 397.44", "Ti bonded to 6 N, 2.2 Å deep: 454.55"], "structure": {"about": "In Å, with z along the outward normal. The atoms with lines are numbered, and the rest of the species and the slab's nearest atoms follow.", "cell_ang": [[10.77, 0.0, 0.0], [0.0, 10.77, 0.0], [0.0, 0.0, 21.0]], "atoms": ["Si1 0.00 0.00 0.00", "N2 -1.52 -0.79 0.22", "Si3 -1.30 -2.74 0.06", "Si4 -2.81 -0.17 1.20", "Ti5 -1.89 -0.54 -1.95", "N6 -1.31 -2.65 -1.82", "Ti7 0.85 -2.37 -1.90", "H 0.33 -2.43 -0.02", "H 1.10 -0.30 0.95", "H -0.22 1.51 0.17", "H -2.27 0.62 2.33", "H -3.71 0.78 0.45", "H -3.66 -1.27 1.71", "H -1.00 -4.33 -0.06", "H -1.22 -2.91 1.56", "H -2.89 -2.98 0.02", "N 0.37 -0.19 -1.68", "Ti -0.91 -4.83 -1.89", "Ti -3.45 -3.11 -1.89", "N -3.83 -1.01 -1.84", "N 1.20 -4.35 -1.83", "N -1.73 -0.60 -3.98", "N -2.16 1.49 -1.86", "N 0.75 -2.26 -3.95", "N 2.84 -1.85 -1.80", "Ti -1.31 -2.67 -3.94", "Ti -0.08 2.00 -1.94", "Ti -4.25 1.07 -1.95", "N -2.99 -5.17 -1.85", "Ti -3.78 -1.03 -3.97", "Ti 1.15 -4.31 -3.96", "Ti -2.13 1.46 -3.97", "Ti 3.28 -3.92 -1.97", "Ti 2.81 -1.84 -3.97", "Ti 0.34 -0.20 -3.93", "N -3.38 -3.08 -3.95", "N -0.90 -4.74 -3.96", "N -0.49 3.96 -1.79", "N 2.01 2.30 -1.81", "Ti 2.52 0.24 -1.96"]}, "run_times": ["the ground state of a slab in VASP, in PBEsol and then RPBE and then r²SCAN (117 atoms): 2,875 s on 16 vCPUs (AMD EPYC).", "a core hole of a slab in VASP, in PBEsol and then RPBE and then r²SCAN, 7 runs (117 atoms): 2,221 to 7,489 s each on 16 vCPUs (AMD EPYC, Intel Xeon)."]}